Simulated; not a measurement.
{"formula": "Co2AlB2", "space_group": "Cmmm", "property": "surface energy and work function", "of": {"face": "(1 1 0)", "termination": "Co, with B at 0.42 Å beneath it as cut"}, "method": {"name": "r²SCAN on a slab", "program": "dft", "known_error": "In our r²SCAN tests on four faces of Fe and Ni, work functions were 0.25 to 1.0 eV too low, and Fe's mean surface energy matched measurement; other magnets' are untested."}, "notes": ["The slab was started in the crystal's magnetic order, and no other was tried at the face.", "The surface stress is rough: in our test on one face of a metal, it went from 0.8 to 1.9 N/m with the mesh and the thickness.", "The moments are sizes, for each element's outermost atoms, however deep those lie. Each is within a sphere whose radius is about 0.4 of its atom's shortest bond, so a change in that bond at the face changes the value by that alone.", "The slab is bare and stoichiometric. A learned potential (PET-OMat) chose its cut and starting positions, from which r²SCAN relaxed it. A reconstruction may have been missed, and no other thickness was tried.", "The remaining notes are on the crystal's structure and ground state.", "r²SCAN puts the magnetic metals Cr, Fe and Co too low in energy beside many of their compounds, so one that has been made can seem unstable, most of all where that element is among its competing phases.", "r²SCAN can give a metal moments that are too large, or that the real one lacks, and can choose the wrong order."], "caution": "Some of these results are doubtful; see the notes after them.", "structure": {"cell": {"a": 2.952, "b": 11.223, "c": 2.669}, "sites": [["Co", "4i", 0, 0.1459, 0], ["Al", "2c", 0.5, 0, 0.5], ["B", "4j", 0, 0.2932, 0.5]], "relaxed_in": "r²SCAN", "starting_structure": "a calculated one from the Open Quantum Materials Database", "slab": {"atoms": 20, "thickness_A": 11.4, "surface_cell": {"a": 2.67, "b": 5.8, "gamma": 90.0}}}, "values": {"surface_energy_J_per_m2": 2.64, "work_function_eV": 5.07, "tensile_surface_stress_averaged_over_directions_N_per_m": 1.8, "outer_atoms_move_out_from_slab_middle_A": {"Co": -0.2}, "moment_within_spheres_of_topmost_atoms_μB": {"Co": 0.87}, "their_moment_within_spheres_in_the_crystal_μB": {"Co": 0.54}}, "ground_state": {"method": "r²SCAN", "program": "dft", "energy_above_hull_meV_per_atom": 69, "magnetic_order": "antiferromagnetic"}, "notes_on_the_results": {"notes": ["Those differ slightly, which adds to the error of any difference between the runs, and can by itself fail a check.", "The cut breaks 25.8 Co–Al (2.58 Å), 25.8 Co–B (2.11 Å), 6.5 Al–Al (2.95 Å), 6.5 B–B (1.77 Å) and 6.5 Co–Co (2.77 Å) bonds per nm², for the two new faces together."]}, "run_times": {"this_property": ["The learned potential PET-OMat, first guess at the structure, which DFT may not use (10 atoms): 11 s on 4 vCPUs (AMD EPYC).", "The learned potential PET-OMat, screening and relaxations of candidate slabs, 3 runs (at most 96 atoms): from 40 s (1 face) to 2.9 min (12 faces) on 16 vCPUs, summing to 4.7 min.", "r²SCAN relaxation in a fixed cell, 4 runs (spin-polarised, cell with vacuum): from 44 s (20 atoms, 98 k-points, 4 steps) to 3.9 min (60 atoms, 30 k-points, 5 steps) on 16 vCPUs (Intel Xeon), summing to 9.3 min.", "r²SCAN single point, 7 runs (spin-polarised): from 34 s (10 atoms, 2,520 k-points) to 3.6 min (60 atoms, 72 k-points, cell with vacuum) on 16 vCPUs (Intel Xeon), summing to 10 min.", "r²SCAN single point (40 atoms, 105 k-points, spin-polarised, cell with vacuum): 16 min on 16 vCPUs (Intel Xeon).", "Together these used 11 vCPU-hours.", "These runs were for 4 cuts of its faces together."]}}